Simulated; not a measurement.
{"step": "Al(N(CH3)2)(iPr-amd)* → Al(N(CH3)2)* + iPr-amd*", "abbreviations": {"iPr-amd": "N,N'-diisopropylacetamidinate, C8H17N2"}, "face": "CoAl(110)", "about": "Part of a network of reactions for the thermal atomic layer deposition of CoAl on itself. The slab was cut from the crystal at rev-vdW-DF2's lattice (a = 2.839 Å), and is 6.2 Å thick, with its lowest 50% of atoms held and Al and Co outermost. It's the face that NiAl and RhAl have lowest in rev-vdW-DF2, and its surface energy is 5% above that of CoAl's own lowest, (210), at the middle of the film's range of chemical potentials. In rev-vdW-DF2's tests of this slab with Cl, CO and an adatom, a finer k-mesh than the energies' moved an energy of adsorption by up to 0.02 eV (0.8%), a wider cell (where the site was the same) by 0.006 eV (0.3%), and more held layers by 0.04 eV (1.9%), where the percentages are of those energies' mean size. The clean slab has no moment in rev-vdW-DF2, but r²SCAN+rVV10 has a magnetic state that is 41 meV an atom lower, which isn't used.", "method": "Plane-wave PAW DFT in our DFT code. rev-vdW-DF2 made the structures and vibrations, from starts that learned potentials proposed, and r²SCAN+rVV10, optB88-vdW and RPBE are single points on those structures. optB88-vdW is close kin to rev-vdW-DF2, so their agreement shows little, and RPBE has no dispersion, so it binds large fragments too weakly. A star marks what is adsorbed. Each fragment is alone in its cell on a clean face, where a film that grows is crowded and rough. Energies are electronic, with no zero-point energy unless they say so. The slab is Al56Co56, with its lowest 56 atoms held, in a cell of 1.60 nm² by 25 Å, with a dipole correction. Its k-mesh is 2×2 shifted for structures and 2×2 shifted for energies, which are extrapolated from a Gaussian smearing of 0.2 eV. Each energy had a search for lower electronic states. rev-vdW-DF2's also tested for a magnet, and the other methods have spin only where it found one. Wavenumbers are with the slab held still, so by the reduced mass the stretch of a bond to one of its atoms is too low, by up to about half where that atom is much the lighter. Reactants and products are each at their lowest found, and apart, from runs that aren't among those timed here. Atoms count as bonded within 1.22 times the sum of their covalent radii plus 0.1 Å, and hollows of different stacking aren't told apart.", "search": "The learned potential PET-MAD began 32 scans, and refined the lowest, which it also tried at 24 other places. Another learned potential climbed from 32 copies of the lowest tops. DFT tried 3 of the lowest paths, and a lower one may exist. Moves between sites and conformers are taken to be faster than the step. One calculator jumped between all these structures, which is the likely cause of any warning on its trajectory's energy.", "known_errors": ["Against 15 barriers of small molecules on Ru, Rh, Ir and NiAl, derived from measurements (three are those of functionals that match molecular beams, one of them RPBE), the mean absolute error was 0.41 eV (46% of the mean size) in rev-vdW-DF2, 0.50 (55%) in r²SCAN+rVV10, 0.35 (39%) in optB88-vdW and 0.16 (18%) in RPBE. On average rev-vdW-DF2 put the 7 from the gas 0.56 eV (77%) too low, the 5 splittings on the surface 0.29 eV (31%) too low and the 3 recombinations 0.28 eV (22%) too high. In rev-vdW-DF2, 29 differences between them of over 0.2 eV (0.87 on average) were 58% off, and 86% had the right sign. So rev-vdW-DF2 missed our pass mark (0.2 eV and 25%, with differences under 50% off and 85% right in sign). RPBE met it. Trends between faces are barely tested. No measured case had a halogen, a precursor or a large ligand, or was on Mo or a silicide.", "In all 26 whole reactions that were checked against tabulated enthalpies (of metal halides, carbonyls and RuO₄), all four methods put the way from the gaseous precursor to the film too far uphill, by a mean 1.6 to 1.9 eV a molecule (47% to 57% of the mean size). Their spread doesn't show this error, and how it's shared among the steps is unknown.", "A random 162 steps were searched again on PET-MAD alone, about three times as hard and from another seed. In rev-vdW-DF2 its top was over 0.1 eV lower (about 14% of a typical barrier) in 24, and that much higher in 11. Only 10 of the lower ones were converged saddles that lead to the products, and those were at most 0.5 eV lower.", "As a test of the program alone, VASP made r²SCAN+rVV10 single points on the same structures for 1099 steps of smaller fragments without spin. Its barriers differed from our DFT code's by a mean 0.004 eV (0.6% of their mean size), and by at most 0.03."], "outcome": "The top is a saddle that was converged on DFT's forces, with a negative curvature along its mode. DFT relaxations from its two sides gave the structures before and after it. Those could stop at 0.05 eV/Å, so either may be a shelf and no true minimum.", "top_above_the_reactants_eV": {"rev-vdW-DF2": 1.05, "r²SCAN+rVV10": 0.98, "optB88-vdW": 1.17, "RPBE": 1.59, "range": "0.61 eV, 51% of their mean size (0.19 eV without RPBE)"}, "reaction_energy_eV": {"rev-vdW-DF2": 0.35, "r²SCAN+rVV10": 0.21, "optB88-vdW": 0.58, "RPBE": 0.92, "range": "0.71 eV, 138% of their mean size (0.37 eV without RPBE)", "signs": "agree"}, "rates": {"about": "By transition-state theory, at kT/h over the highest in free energy of the top and the two sides, with no tunnelling, diffusion or count of equivalent paths. Where two fragments meet, a constant is per site, and is to be multiplied by both coverages. The adsorbate's atoms vibrate harmonically on a rigid slab, with imaginary modes and those under 50 cm⁻¹ raised to that, which understates the entropy of what is loosely bound.", "°C": [200, 300, 400], "forward": {"rev-vdW-DF2_zero_point_change_to_the_top_eV": -0.08, "rev-vdW-DF2_prefactor_over_the_top_at_300_°C_per_s": "2.9e+12", "log10_rate_constant_per_s": {"rev-vdW-DF2": [2.1, 4.0, 5.2], "r²SCAN+rVV10": [2.8, 4.5, 5.7], "optB88-vdW": [0.8, 2.9, 4.3], "RPBE": [-3.6, -0.8, 1.2], "range": [6.4, 5.3, 4.5], "range_without_RPBE": [2.0, 1.6, 1.4]}}, "backward": {"rev-vdW-DF2_zero_point_change_to_the_top_eV": -0.02, "rev-vdW-DF2_prefactor_over_the_top_at_300_°C_per_s": "1.4e+13", "log10_rate_constant_per_s": {"rev-vdW-DF2": [5.9, 7.2, 8.1], "r²SCAN+rVV10": [5.0, 6.5, 7.5], "optB88-vdW": [7.0, 8.1, 8.9], "RPBE": [6.2, 7.4, 8.3], "range": [2.0, 1.6, 1.4], "range_without_RPBE": [2.0, 1.6, 1.4]}}}, "in_rev-vdW-DF2": {"apart": {"Al(N(CH3)2)(iPr-amd)*": "Al to 1 Al and 1 Co; N to 1 Al", "Al(N(CH3)2)*": "Al to 2 Al and 2 Co", "iPr-amd*": "C to 1 Co; N to 1 Al and 1 Co (×2)"}, "along_the_path": {"before": {"eV_against_the_top_on_the_structures_mesh": -0.14, "parting_Al1–N18_Å": 2.07, "bonded": "Al to 2 Al and 1 Co; N to 1 Co; N to 1 Al"}, "top": {"eV_against_the_top_on_the_structures_mesh": 0.0, "parting_Al1–N18_Å": 2.61, "bonded": "Al to 3 Al and 1 Co; N to 1 Co; N to 1 Al; H to 1 Co"}, "after": {"eV_against_the_top_on_the_structures_mesh": -0.32, "parting_Al1–N18_Å": 3.75, "bonded": "Al to 2 Al and 2 Co; N to 1 Co; N to 1 Al; H to 1 Co"}}, "at_the_top": {"bonds_to_the_slab_Å": {"Al1–Co(s)": [2.19], "Al1–Al(s)": [2.87, 3.06, 3.12], "N7–Co(s)": [2.02], "N18–Al(s)": [2.03], "H22–Co(s)": [1.83]}, "own_bonds_Å": {"C2–C6": 1.51, "C6–N7": 1.32, "N7–C8": 1.5, "C8–C10": 1.53, "C8–C14": 1.53, "C6–N18": 1.38, "N18–C19": 1.49, "C19–C21": 1.52, "C19–C25": 1.53, "Al1–N33": 1.79, "C29–N33": 1.46, "N33–C34": 1.45}, "bader_charge_e": 0.14, "bader_charges_e": {"Al1": 1.75, "C2": 0.02, "C6": 0.94, "N7": -1.09, "C8": 0.32, "C10": 0.01, "C14": 0.02, "N18": -1.34, "C19": 0.34, "C21": 0.0, "C25": 0.0, "C29": 0.34, "N33": -1.42, "C34": 0.36}, "work_function_eV": {"clean": 5.01, "with_it": 3.74}, "d_band_centre_of_the_bonded_atoms_when_clean_eV": -0.72, "largest_move_of_a_slab_atom_Å": 0.23, "wavenumbers_cm-1": "120i 42 51 57 63 77 85 102 114 121 131 148 158 162 168 175 181 195 209 233 241 256 261 281 297 335 355 385 393 418 420 442 481 492 504 595 648 679 763 794 851 856 892 899 929 930 963 981 1003 1009 1053 1064 1075 1104 1114 1120 1125 1139 1151 1152 1255 1258 1267 1279 1286 1303 1315 1331 1347 1350 1365 1370 1391 1397 1409 1412 1416 1421 1422 1426 1426 1429 1442 1446 1450 1469 1471 1501 2565 2744 2838 2849 2854 2882 2896 2905 2934 2939 2956 2957 2964 2969 2978 2992 3000 3016 3016 3020 3020 3031 3160", "structure_Å": "Al1 0.00 0.00 1.88; C2 1.99 2.30 4.33; H3 2.97 2.02 4.71; H4 1.24 1.65 4.80; H5 1.80 3.33 4.66; C6 1.89 2.19 2.82; N7 2.89 1.78 2.06; C8 4.13 1.28 2.73; H9 4.74 0.88 1.90; C10 5.01 2.38 3.32; H11 6.00 1.97 3.55; H12 4.62 2.86 4.22; H13 5.16 3.17 2.56; C14 3.94 0.02 3.59; H15 3.44 0.17 4.55; H16 3.37 -0.73 3.01; H17 4.93 -0.42 3.78; N18 0.67 2.50 2.25; C19 -0.23 3.36 3.07; H20 -0.21 3.01 4.11; C21 -1.68 3.25 2.63; H22 -1.84 3.76 1.63; H23 -2.06 2.23 2.58; H24 -2.33 3.84 3.30; C25 0.24 4.81 3.03; H26 1.29 4.93 3.35; H27 0.18 5.19 1.98; H28 -0.40 5.46 3.65; C29 0.43 -1.87 3.94; H30 1.01 -2.30 3.10; H31 1.13 -1.78 4.80; H32 -0.35 -2.60 4.21; N33 -0.13 -0.57 3.58; C34 -0.94 -0.02 4.65; H35 -1.38 0.94 4.35; H36 -0.36 0.14 5.57; H37 -1.78 -0.70 4.91; Al(s) 0.57 2.59 0.23; Al(s) -1.80 1.00 -0.12; Al(s) 0.59 -2.32 -0.03; Co(s) 0.52 0.12 -0.24; Co(s) 2.90 1.80 0.04; Co(s) -1.76 3.46 -0.17"}}, "notes": ["Whatever has over nine atoms other than H is in a wider cell than the rest. Each energy is taken against its own cell's clean slab."], "doubts": ["Some of these results are doubtful; see the notes after them."], "notes_on_the_results": {"doubts": ["The top had the program's warning on its electronic state: unconfirmed nonmagnetic state."]}, "run_times": ["a search for a fragment's poses with the learned potential PET-MAD (149 atoms): 2,211 s on 16 vCPUs (Intel Xeon).", "a search for a step's saddles with the learned potential PET-MAD (149 atoms): 3,318 s on 16 vCPUs (AMD EPYC).", "rev-vdW-DF2 search for a saddle and its ends in our DFT code, with the learned potential PET-MAD choosing the steps, 2 runs (149 atoms): 799 to 2,969 s each on 16 vCPUs (AMD EPYC, Intel Xeon).", "rev-vdW-DF2 relaxation of a slab in our DFT code (112 atoms): 90 s on 16 vCPUs (AMD EPYC).", "rev-vdW-DF2 single point on a slab in our DFT code, with a search for lower electronic states, 3 runs (112 to 149 atoms): 39 to 2,436 s each on 16 vCPUs (AMD EPYC).", "r²SCAN+rVV10 single point on a slab in our DFT code, with a search for lower electronic states, 2 runs (112 to 149 atoms): 181 to 229 s each on 16 vCPUs (AMD EPYC).", "optB88-vdW single point on a slab in our DFT code, with a search for lower electronic states, 2 runs (112 to 149 atoms): 59 to 60 s each on 16 vCPUs (AMD EPYC).", "RPBE single point on a slab in our DFT code, with a search for lower electronic states, 2 runs (112 to 149 atoms): 37 to 73 s each on 16 vCPUs (AMD EPYC).", "searches for saddles and their ends with a learned potential, and not DFT (149 atoms): 32 s on one shared H100.", "rev-vdW-DF2 force constants of an adsorbate by finite differences in our DFT code, 7 runs (149 atoms): 753 to 2,367 s each on 16 vCPUs (AMD EPYC, Intel Xeon)."]}